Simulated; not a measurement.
{"formula": "Cu2CdSnS4", "space_group": "Pmn2_1", "property": "doping limits", "method": {"name": "r²SCAN supercells of the charged native defects, at one k-point, corrected for their size, and set against HSE06's band edges", "program": "VASP 6.6.1, with our DFT code for the band edges and the permittivity, and pydefect 0.10.1 for the correction", "known_error": "Where two crystals' limits differed by 0.75 eV or more, the one with the lower value had reached the higher measured carrier density in 26 of 26 p-type pairs, mostly against three oxides, and 36 of 47 n-type ones, and in wide gaps the limits can be too hopeful by 0.7 eV or more."}, "notes": ["The limits are from vacancies of Cu, Cd, Sn and S; interstitial Cu, Cd, Sn and S; the antisites S on Cu, S on Cd, S on Sn, Cu on S, Cd on S, Cd on Cu, Sn on Cu, Sn on Cd, Cu on Cd, Cu on Sn, Cd on Sn and Sn on S. Net charges are in brackets, with any spin. With its electrons paired, each is taken at its usual charges, or, if it has none, at growing charges of both signs, up to one that is too great for it, and beyond 4 only as far as its ions' full charges lead. Unpaired electrons are tried where one of those states has a level for them. A listed state needn't be the defect's stable one anywhere in the gap, and at a high charge may include carriers that the host traps beside it. The supercell has 64 atoms, and its images lie 12.2 Å apart. There, at one mean-value k-point, away from Γ, VASP relaxed 104 defect structures with PBEsol, and then, with r²SCAN, each defect's best at each charge that it held. A relaxation stops, often at its first step in the second functional, once it is predicted to gain under 4 meV more in the first or 8 meV in the second, and that gain is counted. One that runs out of steps may have up to 50 meV left. The size correction (after Kumagai and Oba) uses a static permittivity of 10.8 to 11.8 by axis, from our DFT code's perturbation theory with r²SCAN. That functional gives this crystal a direct gap of only 0.33 eV, so the permittivity is a rough one, from a coarse k-mesh that avoids the points of high symmetry.", "A limit is the Fermi level at which the first of these native defects costs nothing, and says nothing of whether a dopant dissolves or is shallow.", "The remaining notes are on the crystal's structure and ground state.", "r²SCAN puts Cu's and Ag's filled d levels too high, so such a compound's gap is typically 0.6 to 1.1 eV too narrow, and can close."], "caution": "Some of these results are doubtful; see the notes after them.", "structure": {"cell": {"a": 7.853, "b": 6.719, "c": 6.43}, "sites": [["Cu", "4b", 0.2504, 0.1677, 0], ["Cd", "2a", 0, 0.3335, 0.5015], ["Sn", "2a", 0, 0.6737, 0.9994], ["S", "2a", 0, 0.3235, 0.8981], ["S", "2a", 0, 0.6951, 0.3787], ["S", "4b", 0.257, 0.1477, 0.3573]], "relaxed_in": "r²SCAN", "starting_structure": "a guess, made by putting other elements into a known structure and scaling its cell"}, "values": {"host_band_gap_eV": 1.13, "p_type_limit_above_valence_band_eV": 0.21, "n_type_limit_below_conduction_band_eV": 0.21, "growth_for_these_limits": "the best for each doping"}, "ground_state": {"method": "r²SCAN", "program": "our DFT code", "energy_above_hull_meV_per_atom": 9, "magnetic_order": "none"}, "notes_on_the_results": {"notes": ["Aligned by the mean electrostatic potential, HSE06's valence-band top lies 0.66 eV below r²SCAN's, and its conduction-band bottom 0.13 eV above r²SCAN's, whose gap is 0.34 eV with the supercell's settings. These values leave out spin–orbit coupling, which narrows the ground state's gap by 0.02 eV. The chemical potentials are bounded by the crystal's competing phases, calculated in our DFT code with r²SCAN at 0 K. Any lower form of its own formula is ignored. These energies put the crystal 9 meV per atom above its competing phases of other formulas, which is within the functional's error, so it is taken as level with them, which narrows the chemical potentials' range or fixes them.", "p-type limit: 0.21 eV, counted from the valence-band top into the gap. With the Fermi level there, Cd on Cu (+) costs nothing. By HSE06's edges that is too near the edge to tell whether p-type doping is hindered. This is with chemical potentials, counted from the elements at 0 K, of −0.33 eV for Cu, −1.11 eV for Cd, −0.47 eV for Sn and −0.50 eV for S, in equilibrium with solid CdS from the Materials Project, solid SnS from the Materials Project, solid Cu₃SnS₄ from Alexandria and solid Sn₂S₃ from the Materials Project. The limit depends on how stable solid Cu₃SnS₄ really is, for which only a predicted structure was used.", "In that growth, with the Fermi level at the valence-band top, the formation energies, in the order in which the donors would pin it, are −0.21 eV for Cd on Cu (+), −0.03 eV for Sn on Cd (2+), 0.83 eV for Sn on Cu (3+), 0.34 eV for Sn on Cd (+, spin 1/2), 1.41 eV for interstitial Cd (2+), 0.87 eV for interstitial Cu (+), 0.93 eV for Sn on Cu (+), 2.12 eV for interstitial Sn (2+), 2.95 eV for Cd on S (2+), 1.73 eV for Cu on S (+), 2.42 eV for S on Cu (+), 2.79 eV for Cd on S (+, spin 1/2) and 2.86 eV for interstitial Sn (+, spin 1/2). Where a defect costs more at a greater charge, by these energies it never takes that charge with the Fermi level in the gap. Cd on Cu (+) has 4 S at 2.52 Å, where Cu had 4 S at 2.31 Å.", "n-type limit: 0.21 eV, counted from the conduction-band bottom into the gap. With the Fermi level there, Cu on Cd (−) costs nothing. By HSE06's edges that is too near the edge to tell whether n-type doping is hindered. This is in the same growth. The limit depends on how stable solid Cu₃SnS₄ really is, for which only a predicted structure was used.", "In that growth, with the Fermi level at the conduction-band bottom, the formation energies, in the order in which the acceptors would pin it, are −0.21 eV for Cu on Cd (−), −0.06 eV for the Cu vacancy (−), 0.30 eV for the Cd vacancy (2−), 0.67 eV for Cd on Sn (2−), 1.00 eV for Cu on Sn (2−, spin 1/2), 1.70 eV for Cu on Sn (3−), 3.84 eV for the Sn vacancy (4−), 3.06 eV for the Sn vacancy (3−, spin 1/2), 4.64 eV for Cd on S (4−), 3.50 eV for Cu on S (3−), 1.38 eV for Cd on Sn (−, spin 1/2), 2.89 eV for interstitial S (2−), 4.67 eV for Cd on S (3−, spin 1/2), 3.12 eV for Sn on S (2−), 3.53 eV for Cd on S (2−), 2.39 eV for interstitial S (−, spin 1/2), 2.62 eV for Cu on S (−) and 2.83 eV for Sn on S (−, spin 1/2). Where a defect costs more at a greater charge, by these energies it never takes that charge with the Fermi level in the gap. Cu on Cd (−) has 4 S at 2.33 Å, where Cd had 4 S at 2.55 Å.", "The S vacancy (2+), the S vacancy (+), interstitial Sn (4+), interstitial Sn (3+), S on Cu (3+), S on Cu (2+), S on Cd (4+), S on Cd (2+), S on Cd (3+), S on Cd (+), S on Sn (2+), S on Sn (+), Cu on S (3+), Cu on S (2+), Cd on S (4+), Cd on S (3+), Sn on Cu (2+) and the Cd vacancy (−) are left out, since each doesn't hold that charge here, and takes electrons from the valence band or from distant atoms. The S vacancy (2−) and the S vacancy (−) are left out, since each doesn't hold that charge here, and gives electrons to the conduction band or to distant atoms. Whether a defect holds a charge was tested only in PBEsol or r²SCAN, so a state that is left out might be held with the Fermi level between r²SCAN's band edge and HSE06's. The p-type limit lies beyond r²SCAN's own band edge, so such a state could pin the Fermi level sooner. A hole or an electron in a wide orbital that is made of a band's own states is taken to move with that band's edge from r²SCAN to HSE06. The formation energies above include that change, which is 1.31 eV for Cd on S (2+), 0.66 eV for Cd on S (+, spin 1/2), 0.66 eV for Cd on S (3−, spin 1/2) and 0.66 eV for Cd on Sn (−, spin 1/2).", "Another form of this crystal is 3 meV per atom lower, so this one may be unstable to a distortion that this supercell can't hold."]}, "run_times": {"this_property": ["Our DFT code, r²SCAN single point (16 atoms, 36 k-points): 21 s on 4 vCPUs (Intel Xeon).", "Our DFT code, HSE06 single point with band energies (16 atoms, 54 k-points, bands at 1 k-point): 5.2 min on 16 vCPUs (Intel Xeon).", "Our DFT code, r²SCAN single point with band energies (16 atoms, 64 k-points, bands at 4 k-points): 25 s on 4 vCPUs (Intel Xeon).", "Our DFT code, r²SCAN DFPT permittivity and Born charges with their ground state (16 atoms, 36 k-points): 6.5 min on 16 vCPUs (Intel Xeon).", "Our DFT code, r²SCAN DFPT Γ-point phonons with their ground state (16 atoms, 36 k-points): 57 min on 16 vCPUs (Intel Xeon).", "pydefect, finite-size charge corrections, 135 runs: 2 to 3 s each on 4 vCPUs, summing to 4.7 min.", "Its runs, timed or not, include those on the perfect crystal, and any on an element, but not those behind its hull of competing phases."]}}